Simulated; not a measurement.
{"formula": "TlAgPuBr5", "space_group": "C2/c", "property": "orbital make-up of the electronic states", "method": {"name": "r²SCAN+U (U = 1 eV on Pu), with Löwdin's projections of the states", "program": "dft", "known_error": "We haven't tested it with a U on an f shell, and without a U another choice of orbitals often changes a share by 10 to 60% of itself, and typically moves a centre by 0.1 eV, or by 0.3 for an early metal's d and 0.7 for a metal's p."}, "notes": ["The DFT code projects the states on free atoms' orbitals, made orthogonal by Löwdin's method, and our own script averages over energy, so counts and shares are approximate.", "A shell's centre is the mean energy of the middle 80% of its filled states, over all its element's atoms, and its marks are the means around their 10% and 90% points. Its count includes its share of the bonds, so a formally empty shell has one too.", "Energies are from the valence-band top, and states are counted down to −12 eV, or −17 for Tl 6s, Tl 6p, Pu 6d and Br 4p. A shell may have gaps between its marks, so its centre is a mean and needn't be a level. Weight in a distant band can pull a mark far out, and the centre too.", "The U lowers the filled states of the shell that it acts on and raises the empty ones, so these figures depend on its size.", "In reality the 5f states of Pu are much changed by spin–orbit coupling and by correlation, which are left out, so their figures are only a rough guide.", "The shares of the highest filled and the lowest empty state are means over any states that are degenerate with them. Those within 0.3 eV can differ, since a flatter band nearby can outweigh that state.", "The rest of the states lies in shells that aren't named, such as most elements' outer s, or in no orbital, as between the atoms. Most metals' empty p shells aren't projected on, so their neighbours' counts and shares take in part of that weight.", "The d shell of Pu is wide enough to take in part of the neighbours' states, so its weight in the filled states can be too high.", "These states are calculated without spin–orbit coupling, which would split Br 4p and Tl 6p.", "The remaining notes are on the crystal's structure and ground state.", "With spin–orbit coupling a gap in r²SCAN+U is usually too narrow, so it needn't be nearer the real one than the gap without.", "r²SCAN+U can choose the wrong magnetic order, or give one to a crystal that really has none."], "caution": "The crystal's structure or ground state is in some doubt; see the notes after the results.", "structure": {"cell": {"a": 9.167, "b": 12.651, "c": 10.484, "beta": 109.76}, "sites": [["Tl", "4e", 0, 0.3727, 0.25], ["Ag", "4e", 0, 0.6746, 0.25], ["Pu", "4a", 0, 0, 0], ["Br", "4e", 0, 0.1007, 0.25], ["Br", "8f", 0.1348, 0.1961, 0.6183], ["Br", "8f", 0.188, 0.4317, 0.9663]], "relaxed_in": "r²SCAN+U (U = 1 eV on Pu)", "starting_structure": "a calculated one from the Alexandria database"}, "values": {"filled_shells": {"Tl 6s": {"electrons_per_atom": 2.0, "centre_eV": -3.92, "lower_mark_eV": -4.8, "upper_mark_eV": -1.1}, "Tl 6p": {"electrons_per_atom": 0.7, "centre_eV": null, "lower_mark_eV": null, "upper_mark_eV": -1.3}, "Ag 4d": {"electrons_per_atom": 9.9, "centre_eV": -2.11, "lower_mark_eV": -3.3, "upper_mark_eV": -0.7}, "Pu 6d": {"electrons_per_atom": 1.8, "centre_eV": null, "lower_mark_eV": null, "upper_mark_eV": -1.3}, "Pu 5f": {"electrons_per_atom": 5.3, "centre_eV": -0.65, "lower_mark_eV": -1.9, "upper_mark_eV": -0.1}, "Br 4p": {"electrons_per_atom": 5.4, "centre_eV": -2.12, "lower_mark_eV": -3.4, "upper_mark_eV": -0.8}}, "shares_within_0.3_eV_of_the_valence_band_top_percent": {"Pu 5f": 77, "Br 4p": 17, "Ag 4d": 4, "Tl 6s": 1, "the rest": 1}, "shares_within_0.3_eV_of_the_conduction_band_bottom_percent": {"Pu 5f": 91, "Br 4p": 6, "the rest": 2}, "shares_of_the_highest_filled_state_percent": {"Pu 5f": 76, "Br 4p": 20, "Ag 4d": 3, "the rest": 1}, "shares_of_the_lowest_empty_state_percent": {"Pu 5f": 94, "Br 4p": 4, "the rest": 1}, "other_spins_edge_below_the_valence_band_top_eV": 0.42, "other_spins_edge_above_the_conduction_band_bottom_eV": 1.69, "top_and_bottom_have_opposite_spins": false}, "ground_state": {"method": "r²SCAN+U", "program": "dft", "energy_above_hull_meV_per_atom": 44, "magnetic_order": "ferromagnetic", "kind_of_order_is_decided_in_this_method": false}, "notes_on_the_results": {"notes": ["Part of Tl 6p lies far down, among the s bands, which pull its lower mark down to −14.2 eV, and can pull its centre too, which comes out at −4.03 eV, so neither is given as a value.", "Part of Pu 6d lies far down, among the s bands, which pull its lower mark down to −14.3 eV, and can pull its centre too, which comes out at −4.72 eV, so neither is given as a value.", "The remaining notes are on the crystal's structure and ground state.", "The ground state's moments on plutonium are the spins alone, without the orbital moments that spin–orbit coupling brings. The real moments on plutonium, and their order, may be quite different, or they may vanish.", "The magnetic order is undecided, since the lowest states are too close to rank with confidence.", "The electrons with a U may settle in several states, and this is the lowest that a search found in this cell."]}, "run_times": {"this_property": ["r²SCAN+U single point with density of states (16 atoms, 48 k-points, 384-point k-mesh for the density of states, spin-polarised): 2.8 min on 16 vCPUs (Intel Xeon)."]}}